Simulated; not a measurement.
{"series": "Mo(CH2CHCH2)(CO)*, on the clean faces of conductors", "what_changes": "the face", "about": "These values are gathered from the members' own records, and the series may have further members that aren't given here. A pair of members is compared in the methods that have both. The methods disagree on it if two put it in opposite orders, each by more than any stated margin, and it's otherwise too close to tell if one is within that margin. Signs are counted likewise. A percentage is null where the mean size is within the margin. Agreement between methods doesn't show that they're right.", "quantities": [{"quantity": "the energy of Mo(solid) + 4 CH4(g) + H2O(g) → Mo(CH2CHCH2)(CO)* + 6.5 H2(g), in eV", "methods_and_checks": ["Plane-wave PAW DFT. rev-vdW-DF2 made the structures and vibrations, from starts that learned potentials proposed, and r²SCAN+rVV10, optB88-vdW and RPBE are single points on those structures. optB88-vdW is close kin to rev-vdW-DF2, so their agreement shows little, and RPBE has no dispersion, so it binds large fragments too weakly. A star marks what is adsorbed. Each fragment is alone in its cell on a clean face, where a film that grows is crowded and rough. Energies are electronic, with no zero-point energy unless they say so. Against 9 binding energies of H, O and small molecules on Ru, Rh and Ir, derived from measurements, the mean absolute error was 0.33 eV (29% of the mean size) in rev-vdW-DF2, 0.49 (43%) in r²SCAN+rVV10, 0.33 (29%) in optB88-vdW and 0.29 (25%) in RPBE. In rev-vdW-DF2, all of them were too strong. RPBE's error is mostly that of NH₃ and two alkanes, which it binds too weakly or not at all. In rev-vdW-DF2, 7 differences between them of over 0.2 eV (0.61 on average) were 25% off, and 100% had the right sign. So rev-vdW-DF2 missed our pass mark (0.2 eV and 25%, with differences under 50% off and 85% right in sign). Trends between faces are barely tested. No measured case had a halogen, a precursor or a large ligand, or was on Mo or a compound. In all 26 whole reactions that were checked against tabulated enthalpies (of metal halides, carbonyls and RuO₄), all four methods put the way from the gaseous precursor to the film too far uphill, by a mean 1.6 to 1.9 eV a molecule (47% to 57% of the mean size). Their spread doesn't show this error, and how it's shared among the steps is unknown."], "members": [{"member": "Mo(110)", "rev-vdW-DF2": 2.56, "r²SCAN+rVV10": 2.85, "optB88-vdW": 2.54, "RPBE": 4.22}, {"member": "Mo(111)", "rev-vdW-DF2": 2.36, "r²SCAN+rVV10": 2.61, "optB88-vdW": 2.36, "RPBE": 3.98}, {"member": "Mo(321)", "rev-vdW-DF2": 1.74, "r²SCAN+rVV10": 1.87, "optB88-vdW": 1.77, "RPBE": 3.46}], "agreement": {"margin": 0.05, "all methods but RPBE": {"on_each_member's_sign": {"agree": 3, "disagree": 0}, "on_each_pair's_order": {"agree": 3, "disagree": 0}}, "all methods": {"on_each_member's_sign": {"agree": 3, "disagree": 0}, "on_each_pair's_order": {"agree": 3, "disagree": 0}}, "r²SCAN+rVV10 against rev-vdW-DF2": {"on_each_member's_sign": {"agree": 3, "disagree": 0}, "on_each_pair's_order": {"agree": 3, "disagree": 0}, "mean_difference": 0.223, "mean_absolute_difference_as_percent_of_the_mean_size": 10.1, "mean_absolute_difference_in_changes_between_members_as_percent_of_their_mean_size": 19.5}, "optB88-vdW against rev-vdW-DF2": {"on_each_member's_sign": {"agree": 3, "disagree": 0}, "on_each_pair's_order": {"agree": 3, "disagree": 0}, "mean_difference": 0.00333, "mean_absolute_difference_as_percent_of_the_mean_size": 0.8, "mean_absolute_difference_in_changes_between_members_as_percent_of_their_mean_size": 6.1}, "RPBE against rev-vdW-DF2": {"on_each_member's_sign": {"agree": 3, "disagree": 0}, "on_each_pair's_order": {"agree": 3, "disagree": 0}, "mean_difference": 1.67, "mean_absolute_difference_as_percent_of_the_mean_size": 75.1, "mean_absolute_difference_in_changes_between_members_as_percent_of_their_mean_size": 12.2}}}]}